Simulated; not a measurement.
{"formula": "NbSiP", "space_group": "I4/mmm", "property": "optical response and colour of a metal", "method": {"name": "r²SCAN", "program": "dft", "known_error": "In our tests on 21 metals, its reflectance near 633 nm missed the measured one by 4 percentage points in the median, but by 19 to 28 in copper, TiN and AuAl₂, and in an earlier test by 38 in VN."}, "notes": ["The spectrum is that of independent particles, without local fields or spin–orbit coupling. The free electrons' damping isn't calculated, but taken as 0.1 eV. The transitions between bands are smeared by 0.1 eV, and their lifetimes, which would smooth peaks and dips, are left out.", "A reflectance is a flat surface's at normal incidence, and the colour is that of its mirror reflection in daylight. They and ε are means over polarisations. The film is free-standing and has that mean ε, and the sunlight is AM1.5G. The sphere is far smaller than the wavelength, and a value for a range is a mean over photon energy. The dip is the lowest clear local minimum from 390 to 750 nm, and its place is only rough.", "The lowest plasmon is taken as the first energy at which ε₁ rises through zero with an ε₂ under 2, or under 5 if that zero is sharp. The strongest peak of energy loss can lie far higher. Over 8 eV ε₁ often grazes zero, so the plasmon can be many eV wide, and another zero could have counted. Its energy hasn't been tested against measurement."], "caution": "The crystal's structure or ground state is in some doubt; see the notes after the results.", "structure": {"cell": {"a": 3.429, "c": 16.185}, "sites": [["Nb", "4e", 0, 0, 0.1251], ["Si", "4d", 0, 0.5, 0.25], ["P", "4e", 0, 0, 0.4333]], "relaxed_in": "r²SCAN", "starting_structure": "a calculated one from the Alexandria database"}, "values": {"unscreened_plasma_energy_of_free_electrons_eV": 3.63, "least_unscreened_plasma_energy_over_polarisations_eV": 3.33, "polarisation_of_plasmon_and_onset": "across c", "lowest_plasmon_eV": 20.14, "interband_onset_eV": null, "reflectance_percent": {"450 nm": 42, "550 nm": 45, "633 nm": 49, "650 nm": 49}, "permittivity_at_633_nm": {"ε1": 4.4, "ε2": 18}, "dip_in_reflectance": {"wavelength_nm": 460, "reflectance_percent": 42}, "interband_ε2": {"0.5 eV": 38, "0.75 eV": 32, "1 eV": 28, "1.25 eV": 23, "1.5 eV": 23, "2 eV": 17, "3 eV": 16, "5 eV": 15}, "colour_CIELAB": {"L*": 73, "a*": 2, "b*": 3, "C*": 3}, "sunlight_absorbed_by_an_opaque_piece_percent": 49, "daylight_through_a_10_nm_film_percent": 28, "width_of_hyperbolic_range_eV": 0.0, "absorption_of_a_small_sphere_in_water_um2_per_um3": {"400 to 700 nm": 12, "700 to 1350 nm": 5.2}, "mean_interband_ε2_from_800_to_2500_nm": 28}, "ground_state": {"method": "r²SCAN", "program": "dft", "energy_above_hull_meV_per_atom": 106, "magnetic_order": "none"}, "notes_on_the_results": {"notes": ["The free electrons' plasma energy is 3.63 eV (3.8 across c and 3.3 along c). The plasmon is given for light polarised across c, where the crystal conducts best. That polarisation's ε₁ first rises through zero at 1.14 eV, but with an ε₂ of 24 that is too damped to count as a plasmon. The lowest zero that is sharp, or has little loss, is the plasmon at 20.14 eV.", "Up to 8 eV, the mean ε₂ of the transitions between bands has a local peak of 16 at 5.4 eV. For light polarised across c, the ε₂ of the transitions between bands is already over 1 at 0.3 eV, the lowest energy that is looked at, so no onset is given. A clear window, in which it stays under 1 just above the plasmon, is looked for only where the plasmon lies under 5 eV.", "The absorption of a small sphere of it in water has no strong, clear peak between 0.5 and 5 eV, but rises to 31 μm² per μm³ by 5 eV. The sphere's plasmon needs ε₁ near −3.5 and a small ε₂.", "From 0.55 eV to 1.14 eV, ε₁ is negative for one polarisation and positive for another, and that is the widest of several such stretches. But to count as hyperbolic it has to be larger in size than ε₂ in both, and no such range is 0.05 eV wide. Within that stretch it comes nearest at 0.65 eV, where ε is −9.5 + 43i across c and 6.4 + 30i along c.", "The remaining notes are on the crystal's structure and ground state.", "Another structure of this formula, one built by analogy with a form of NbSiAs, in space group P4/nmm, lies 90 meV per atom below the crystal."]}, "run_times": {"this_property": ["r²SCAN single point with independent-particle optics (6 atoms, 675 k-points, 64 bands, k·p interpolation between the k-points): 46 s on 4 vCPUs (Intel Xeon)."]}}